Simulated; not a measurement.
{"formula": "Pd9PtSb2", "space_group": "P4/mmm", "property": "Mössbauer parameters", "of": {"nucleus": "121Sb"}, "method": {"name": "r²SCAN", "program": "dft", "known_error": "In our tests its isomer shifts missed 16 measured ones by 0.5 mm/s on average, and its quadrupole couplings missed 83 measured ones of various elements, three of them Sb's, by 10% in the median."}, "notes": ["The parameters are for atoms at rest. Velocities are for the γ ray of 37.13 keV. The coupling is eQVzz, for the ground level's tabulated quadrupole moment Q of −543 mb (Stone, IAEA, INDC(NDS)-0833, 2021).", "The isomer shift is against InSb, from the density at the nucleus by a straight line that is fitted to the measured shifts of 16 sites. In our tests that line put InSb itself at +0.47 mm/s, and not at zero. How well it ranks similar crystals hasn't been tested.", "Spin–orbit coupling is left out, which can move the gradients at and beside Pt and Sb. In our tests it moved some heavy elements' by next to nothing, and Bi's in Bi₂Se₃ by over half."], "values": {"sites": {"Sb": {"isomer_shift_mm_per_s": 0.94, "quadrupole_coupling_mm_per_s": 1.48, "Vzz_1e21_V_per_m2": -3.37, "asymmetry": 0, "Vzz_axis": "along c"}}}, "structure": {"cell": {"a": 3.99, "c": 11.905}, "sites": [["Pd", "1a", 0, 0, 0], ["Pd", "2e", 0, 0.5, 0.5], ["Pd", "2g", 0, 0, 0.3345], ["Pd", "4i", 0, 0.5, 0.1647], ["Pt", "1c", 0.5, 0.5, 0], ["Sb", "2h", 0.5, 0.5, 0.3234]], "relaxed_in": "r²SCAN", "starting_structure": "a calculated one from the Alexandria database"}, "ground_state": {"method": "r²SCAN", "program": "dft", "energy_above_hull_meV_per_atom": 37, "magnetic_order": "none"}, "notes_on_the_results": {"notes": ["By Löwdin's projections, Sb's valence shell holds 1.59 s and 3.11 p electrons, of which the p orbital along the axis of Vzz holds 1.06 electrons, and the two across it 1.02 each on average. These counts move charge from anions to cations, so they compare only between sites with like neighbours, and to about 0.03 electron. In our tests an imbalance of under 0.2 electron followed the gradient poorly. In a few test crystals an s electron was worth about −19 mm/s of shift, and a p electron +1."]}, "run_times": {"this_property": ["r²SCAN single point with electric field gradients (12 atoms, 968 k-points): 7 s on 16 vCPUs (AMD EPYC).", "r²SCAN single point with electric field gradients (12 atoms, 486 k-points): 32 s on 4 vCPUs (Intel Xeon).", "r²SCAN single point (12 atoms, 486 k-points): 61 s on 4 vCPUs (Intel Xeon).", "Together these used 8.1 vCPU-minutes."]}}